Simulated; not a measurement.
{"formula": "Hf2Pd", "space_group": "I4/mmm", "property": "relaxed structure and formation energy", "method": {"name": "r²SCAN", "program": "dft", "known_error": "On alloys and other crystals with few anions or none in our tests, it missed measured formation enthalpies by 0.05 eV per atom and volumes by 1.5% on average."}, "notes": ["A learned potential took the relaxation's first steps, and DFT finished it. No distortion of lower symmetry was looked for, except any that an order of spins or orbitals brings, so the crystal may be unstable against one.", "The values with spin–orbit coupling rest on a further run, with no atom moved. All the others leave it out.", "The hull is built from a list of measured and predicted phases of these elements, in the same method. Most of those were relaxed by a learned potential and then loosely by DFT, which in a few left the potential's cell as it was.", "In our tests the cohesive energies of 22 transition metals missed by 0.4 eV per atom on average, and a compound carries its elements' errors in proportion.", "The states at the Fermi level are averaged over about 0.1 eV."], "values": {"formation_energy_eV_per_atom": -0.515, "energy_above_hull_meV_per_atom": 0, "cohesive_energy_eV_per_atom": 6.12, "band_gap_eV": 0.0, "states_at_fermi_level_per_eV_per_atom": 0.58, "unenhanced_sommerfeld_coefficient_mJ_per_K2_per_mol_of_atoms": 1.36, "density_g_per_cm3": 13.31, "volume_Å3_per_atom": 19.27, "magnetic_order": "none", "formation_energy_with_spin_orbit_eV_per_atom": -0.516, "band_gap_with_spin_orbit_eV": 0.0, "states_at_fermi_level_with_spin_orbit_per_eV_per_atom": 0.57, "dimensions_of_bonding": 3, "is_polar": false, "nearest_neighbours_Å": {"Hf–Pd": 2.88}, "neighbours": {"Hf": "4 Pd at 2.88 Å and 9 Hf (4 at 3.05, 4 at 3.27 and 1 at 3.42 Å)", "Pd": "8 Hf at 2.88 Å and 4 Pd at 3.27 Å"}, "lowest_mixture_of_other_formulas": [{"formula": "Hf5Pd3", "space_group": "P4/mmm", "share_of_atoms": 0.889, "formation_energy_eV_per_atom": -0.527, "structure_is_from": "Alexandria"}, {"formula": "Hf", "share_of_atoms": 0.111}], "energy_above_that_mixture_meV_per_atom": -46}, "measured": ["Measured at an unlisted temperature: a = 3.251 Å and c = 11.061 Å (Transactions of the Metallurgical Society of AIME 224, 195, 1962; COD 1522586). The relaxed volume is 1.1% smaller. In the measured cell, the relaxed fractional coordinates put every atom within 0.14 Å of its measured place.", "Measured: volume 19.48 Å³/atom (diffraction)."], "structure": {"cell": {"a": 3.267, "c": 10.831}, "sites": [["Hf", "4e", 0, 0, 0.3419], ["Pd", "2a", 0, 0, 0]], "relaxed_in": "r²SCAN", "before_relaxation": {"source": "a measured one from the Crystallography Open Database", "space_group": "I4/mmm", "cell": {"a": 3.251, "c": 11.061}, "sites": [["Hf", "4e", 0, 0, 0.33], ["Pd", "2a", 0, 0, 0]]}}, "notes_on_the_results": {"notes": ["The formation energy is relative to hcp Hf and fcc Pd (ferromagnetic in r²SCAN, unlike the real metal; the moments lower it by about 10 meV per atom).", "Learned potentials relaxed some other structures of this formula and put them higher, and DFT didn't calculate them. The nearest are in space groups Fd-3m and I4/mcm, and are estimated to lie about 70 and 70 meV per atom higher.", "The relaxed crystal is itself among the listed phases, one from the Materials Project, and the Materials Project or the COD lists a sample in its space group.", "No lower state came from starting with parallel spins."]}, "run_times": {"relaxation_and_ground_state": ["r²SCAN single point, 4 runs (3 atoms): from 3 s (576 k-points, light settings) to 9 s (576 k-points, spin-polarised, light settings) on 4 vCPUs, summing to 27 s.", "r²SCAN relaxation (3 atoms, 800 k-points, 7 steps): 37 s on 4 vCPUs (Intel Xeon 6975P-C).", "r²SCAN relaxation (3 atoms, 4,000 k-points, 8 steps): 29 s on 16 vCPUs (AMD EPYC).", "r²SCAN single point with band energies (3 atoms, 800 k-points, bands at 313 k-points): 30 s on 4 vCPUs (AMD EPYC 7R43).", "r²SCAN single point with density of states (3 atoms, 3,087 k-points): 12 s on 4 vCPUs (AMD EPYC 9R45).", "r²SCAN+SOC single point with density of states (3 atoms, 3,087 k-points): 79 s on 4 vCPUs (AMD EPYC 9R45).", "Together these used 20 vCPU-minutes."]}}